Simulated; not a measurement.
{"formula": "Li2HfTiPd2In2", "space_group": "P-4m2", "property": "orbital make-up of the electronic states", "method": {"name": "r²SCAN, with Löwdin's projections of the states", "program": "our DFT code", "known_error": "In our tests on 61 crystals, our DFT code and VASP agreed within 0.05 eV on a centre and 1 point on a share nine times in ten, but another choice of orbitals often changes a share by 10 to 60% of itself, and typically moves a centre by 0.1 eV, or by 0.3 for an early metal's d and 0.7 for a metal's p."}, "notes": ["Our DFT code projects the states on free atoms' orbitals, made orthogonal by Löwdin's method, and our own script averages over energy, so counts and shares are approximate.", "A shell's centre is the mean energy of the middle 80% of its filled states, over all its element's atoms, and its marks are the means around their 10% and 90% points. Its count includes its share of the bonds, so a formally empty shell has one too.", "Energies are from the valence-band top, and states are counted down to −12 eV, or −17 for Hf 5d, Ti 3d, In 5s and In 5p. A shell may have gaps between its marks, so its centre is a mean and needn't be a level. Weight in a distant band can pull a mark far out, and the centre too.", "The shares of the highest filled and the lowest empty state are means over any states that are degenerate with them. Those within 0.3 eV can differ, since a flatter band nearby can outweigh that state.", "The rest of the states lies in shells that aren't named, such as most elements' outer s, or in no orbital, as between the atoms. Most metals' empty p shells aren't projected on, so their neighbours' counts and shares take in part of that weight.", "These states are calculated without spin–orbit coupling, which would split Hf 5d and In 5p.", "The remaining notes are on the crystal's structure and ground state.", "In an intermetallic compound, boride, carbide or silicide of a transition metal, the gap in r²SCAN can be too wide as well as too narrow."], "values": {"filled_shells": {"Hf 5d": {"electrons_per_atom": 3.1, "centre_eV": -1.95, "lower_mark_eV": -5.2, "upper_mark_eV": -0.3}, "Ti 3d": {"electrons_per_atom": 2.8, "centre_eV": -1.25, "lower_mark_eV": -4.1, "upper_mark_eV": -0.2}, "Pd 4d": {"electrons_per_atom": 9.2, "centre_eV": -3.63, "lower_mark_eV": -4.4, "upper_mark_eV": -2.6}, "In 5s": {"electrons_per_atom": 1.1, "centre_eV": -6.06, "lower_mark_eV": -7.5, "upper_mark_eV": -2.3}, "In 5p": {"electrons_per_atom": 2.8, "centre_eV": -2.24, "lower_mark_eV": -4.7, "upper_mark_eV": -0.5}}, "shares_within_0.3_eV_of_the_valence_band_top_percent": {"Ti 3d": 47, "Hf 5d": 29, "In 5p": 14, "Pd 4d": 4, "the rest": 6}, "shares_within_0.3_eV_of_the_conduction_band_bottom_percent": {"Ti 3d": 45, "Hf 5d": 19, "Pd 4d": 17, "In 5p": 11, "the rest": 7}, "shares_of_the_highest_filled_state_percent": {"Ti 3d": 56, "Hf 5d": 31, "In 5p": 7, "the rest": 5}, "shares_of_the_lowest_empty_state_percent": {"Ti 3d": 43, "Pd 4d": 20, "Hf 5d": 17, "In 5p": 11, "the rest": 9}}, "structure": {"cell": {"a": 4.527, "c": 6.411}, "sites": [["Li", "2g", 0, 0.5, 0.2626], ["Hf", "1a", 0, 0, 0], ["Ti", "1c", 0.5, 0.5, 0.5], ["Pd", "2g", 0, 0.5, 0.7454], ["In", "1b", 0.5, 0.5, 0], ["In", "1d", 0, 0, 0.5]], "relaxed_in": "r²SCAN", "starting_structure": "a calculated one from the Open Quantum Materials Database"}, "ground_state": {"method": "r²SCAN", "program": "our DFT code", "energy_above_hull_meV_per_atom": 0, "magnetic_order": "none"}, "run_times": {"this_property": ["Our DFT code, r²SCAN single point with density of states (8 atoms, 245 k-points, 1,296-point k-mesh for the density of states): 25 s on 16 vCPUs (Intel Xeon)."]}}